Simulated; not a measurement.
{"formula": "ZrS2", "space_group": "P6_3mc", "property": "quasiparticle band gap", "method": {"name": "G₀W₀ from r²SCAN, without phonons or spin–orbit coupling, but for the values that name the coupling", "program": "dft", "known_error": "In our tests on nine chalcogenides, nitrides and silicides of early transition metals, G₀W₀ from r²SCAN missed the measured gap by 0.15 eV on average, and was usually too wide."}, "notes": ["For the gap with spin–orbit coupling, each band edge is moved as the coupling moves it in r²SCAN.", "The DFT code gives the quasiparticle levels, and our own scripts extrapolate them in plane waves and k-points and interpolate them onto a denser mesh of k-points.", "Coordinates of k are in the reciprocal axes of the conventional cell."], "values": {"band_gap_eV": 2.05, "gap_type": "indirect", "valence_top_at": "near k = (0.07, 0.04, 0)", "conduction_bottom_at": "M", "least_direct_gap_eV": 2.66, "least_direct_gap_at": "Γ", "numerical_error_eV": 0.06, "quasiparticle_weight_at_valence_top": 0.75, "quasiparticle_weight_at_conduction_bottom": 0.76, "gap_between_the_same_states_in_r²SCAN_eV": 1.3, "gap_between_the_same_states_with_bare_exchange_eV": 8.0, "band_gap_with_spin_orbit_eV": 2.04, "least_direct_gap_with_spin_orbit_eV": 2.64}, "measured": ["Measured on ZrS2 (phase not stated): band gap 1.68 eV (single crystal, 298 K, indirect, E perpendicular to c, optical transmission).", "Measured on ZrS2 (phase not stated): band gap 1.7 eV (bulk).", "Measured on ZrS2 (P-3m1): band gap 1.7 eV."], "structure": {"cell": {"a": 3.677, "c": 11.854}, "sites": [["Zr", "2b", "1/3", "2/3", 0], ["S", "2a", 0, 0, 0.1216], ["S", "2b", "1/3", "2/3", 0.3785]], "relaxed_in": "r²SCAN+rVV10", "starting_structure": "a calculated one from the Open Quantum Materials Database"}, "ground_state": {"method": "r²SCAN+rVV10", "program": "dft", "energy_above_hull_meV_per_atom": 0, "band_gap_eV": 1.28, "magnetic_order": "none"}, "notes_on_the_results": {"notes": ["G₀W₀ starts from r²SCAN without rVV10, whose gap on this structure is 1.30 eV.", "On 147 k-points, with the screening and the empty bands cut off at 100 eV, G₀W₀'s gap is an unconverged 1.96 eV. Extrapolating the mesh, from 72 and 147 points, changes that by +0.01 eV. Extrapolating the basis, by runs with harder PAW files and cutoffs of up to 260 eV on a coarser mesh, and by a remainder that is fitted to higher cutoffs in small cells, changes it by +0.07 eV. An edge lies between the mesh's points, where the correction is interpolated. The numerical error is about ±0.06 eV, mostly from the basis.", "Spin–orbit coupling changes r²SCAN's gap by under 0.02 eV."]}, "run_times": {"this_property": ["G₀W₀@r²SCAN quasiparticle energies with their ground state, 5 runs (6 atoms): from 10 s (16 k-points, 339 bands, 100 eV screening cutoff) to 89 s (16 k-points, 1,345 bands, 260 eV screening cutoff) on 4 vCPUs (AMD EPYC), summing to 3.2 min.", "G₀W₀@r²SCAN quasiparticle energies with their ground state (6 atoms, 147 k-points, 339 bands, 100 eV screening cutoff): 19 s on 16 vCPUs (AMD EPYC).", "r²SCAN+rVV10 single point with band energies, 2 runs (6 atoms, 72 k-points): 7 s (bands at 2 k-points) and 8 s (bands at 27 k-points) on 4 vCPUs (AMD EPYC).", "r²SCAN single point, 2 runs (6 atoms): 6 s (72 k-points) and 8 s (400 k-points) on 4 vCPUs (AMD EPYC).", "r²SCAN single point with band energies, 4 runs (6 atoms, 72 k-points): from 6 s (bands at 24 k-points) to 9 s (bands at 64 k-points) on 4 vCPUs (AMD EPYC), summing to 28 s.", "r²SCAN+SOC single point with band energies (6 atoms, 72 k-points, with a search for the band edges over many further k-points): 8 s on 16 vCPUs (AMD EPYC).", "Together these used 24 vCPU-minutes."]}}